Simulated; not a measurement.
{"formula": "YSc5N6", "space_group": "C2/m", "property": "point defect", "of": {"defect": "interstitial H"}, "method": {"name": "DD-RSH-CAM supercell at one k-point, with the atoms held where r²SCAN left them after a search in PBEsol, and corrected for its size", "program": "VASP 6.6.1, with our DFT code for the band gap and the permittivities, and pydefect 0.10.1 for the correction", "known_error": "Hydrogen's levels were 0.13 eV from measured ones on average in eight semiconductors."}, "notes": ["Charges from +1 to −1 were calculated, in a supercell of 72 atoms whose images lie 9.7 Å apart. There, at one mean-value k-point, away from Γ, VASP relaxed 13 defect structures with PBEsol, and then, with r²SCAN, the best at each charge that the defect held. A relaxation stops, often at its first step in the second functional, once it is predicted to gain under 4 meV more in the first or 8 meV in the second, and that gain is counted. One that runs out of steps may have up to 50 meV left. The size correction (after Kumagai and Oba) uses a static permittivity of 61 to 68 by axis.", "Only its likeliest places were calculated, so a lower one may have been missed. Only the nearest neighbours are listed, so longer bonds may be left out.", "A shallow level's depth isn't the hybrid's own, since the model takes its mass and permittivity from the study in r²SCAN."], "caution": "Some of these results are doubtful; see the notes after them.", "structure": {"cell": {"a": 5.6, "b": 9.701, "c": 5.595, "beta": 109.46}, "sites": [["Y", "2a", 0, 0, 0], ["Sc", "2d", 0, 0.5, 0.5], ["Sc", "4g", 0, 0.3337, 0], ["Sc", "4h", 0, 0.1689, 0.5], ["N", "4i", 0.2582, 0, 0.7446], ["N", "8j", 0.2434, 0.3284, 0.7453]], "relaxed_in": "r²SCAN", "starting_structure": "a calculated one from the Alexandria database"}, "values": {"host_band_gap_eV": 0.97, "stable_charges": [1, 0], "transition_levels": [{"charges": "+1/0", "above_valence_band_eV": 0.97, "below_conduction_band_eV": 0.0, "kind": "shallow donor"}]}, "ground_state": {"method": "r²SCAN", "program": "our DFT code", "energy_above_hull_meV_per_atom": 39, "magnetic_order": "none"}, "notes_on_the_results": {"notes": ["VASP then ran DD-RSH-CAM on two of the defect's structures and on the perfect cell, with the atoms held. Those are the states that were stable in r²SCAN or might become so, and the hybrid hasn't tested any other charge. The valence-band top is the perfect cell's highest level, moved by r²SCAN's step from its k-point to the true top, and the gap of 1.0 eV is DD-RSH-CAM's by our DFT code. DD-RSH-CAM's share of exact exchange falls from 100% at short range to 10% at long range, which is the inverse of the crystal's electronic permittivity, and is half way between at 0.3 Å.", "As the Fermi level rises through the gap, the defect's charge goes from +1 to 0. (+1/0) is shallow: no deeper state of its electron was found, and a hydrogen-like model with a calculated band mass of 0.25 free-electron masses binds it by under 0.01 eV. No negative state was found to be stable in the gap.", "Counting from the valence-band top, the study from r²SCAN's energies, in HSE06's gap of 1.0 eV, has (+1/0) shallow, under 0.01 eV from the conduction-band bottom by a hydrogen-like model.", "At a charge of +1, it has 1 N at 1.02 Å.", "In DD-RSH-CAM some of the charge is in a band at a charge of 0, so that state is left out.", "These further numbers aren't settled. A state at a charge of 0 isn't counted, since some of the charge is in a band. If it is counted, then by DD-RSH-CAM's own states, at +1 and 0, (+1/0) lies 0.26 eV inside the conduction band. The energy of so spread an electron depends on the cell. At its one k-point, the perfect crystal's lowest empty level lies 0.53 eV above the conduction-band bottom, and the electron gains up to 0.19 eV by exchange with itself.", "The remaining notes are on the crystal's structure and ground state.", "In r²SCAN, a gap as narrow as this crystal's is often half the real one, or less."]}, "run_times": {"this_property": ["Our DFT code, r²SCAN DFPT permittivity and Born charges with their ground state (12 atoms, 180 k-points, 8×8×8 k-mesh for the density and further k-points of its own for the field's response): 5.0 min on 4 vCPUs (Intel Xeon 6975P-C).", "Our DFT code, RPA@r²SCAN dielectric matrix at one q-point with its ground state (12 atoms, 5 k-points, 1,286 empty bands, 150 eV screening cutoff): 27 s on 16 vCPUs (Intel Xeon).", "Our DFT code, DD-RSH-CAM single point (12 atoms, 5×5×5 k-mesh): 1.8 min on 16 vCPUs (Intel Xeon).", "Our DFT code, DD-RSH-CAM's screened stand-in single point with band energies (12 atoms, 5×5×5 k-mesh, bands at 2 k-points): 2.3 min on 16 vCPUs (Intel Xeon).", "Our DFT code, r²SCAN single point (12 atoms, 4×4×4 k-mesh): 7 s on 4 vCPUs (Intel Xeon 6975P-C).", "Our DFT code, HSE06 single point with band energies (12 atoms, 5×5×5 k-mesh, bands at 2 k-points): 1.9 min on 16 vCPUs (Intel Xeon).", "Our DFT code, r²SCAN single point with band energies (12 atoms, 135 k-points, bands at 4 k-points): 12 s on 4 vCPUs (Intel Xeon 6975P-C).", "Our DFT code, r²SCAN DFPT Γ-point phonons, permittivity and Born charges with their ground state (12 atoms, 180 k-points, 8×8×8 k-mesh for the density and further k-points of its own for the field's response): 1.9 min on 16 vCPUs (AMD EPYC).", "pydefect, finite-size charge corrections, 14 runs: 1 to 3 s each on 4 vCPUs (AMD EPYC), summing to 39 s.", "Its runs, timed or not, include those on the perfect crystal, and the semilocal search for the defect's structures."]}}